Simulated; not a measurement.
{"formula": "YAgZnF6", "space_group": "P-31c", "property": "band gap", "method": {"name": "HSE06, without phonons or spin–orbit coupling, but for the values that name the coupling", "program": "dft"}, "values": {"band_gap_eV": 4.6, "gap_type": "direct", "valence_top_at": "Γ", "conduction_bottom_at": "Γ", "least_direct_gap_eV": 4.6, "band_gap_with_spin_orbit_eV": 4.51}, "structure": {"cell": {"a": 5.696, "c": 9.61}, "sites": [["Ag", "2b", 0, 0, 0], ["Y", "2c", "1/3", "2/3", 0.25], ["Zn", "2d", "2/3", "1/3", 0.25], ["F", "12i", 0.0195, 0.3768, 0.637]], "relaxed_in": "r²SCAN", "starting_structure": "a calculated one from the Alexandria database"}, "ground_state": {"method": "r²SCAN", "program": "dft", "energy_above_hull_meV_per_atom": 118, "band_gap_eV": 3.03, "magnetic_order": "none"}, "notes_on_the_results": {"notes": ["The gap with spin–orbit coupling is HSE06's, less the 0.09 eV that the coupling takes from the gap in r²SCAN on this structure."], "on_the_method": {"known_error": "In our tests on ten ionic halides to which it gave 4 to 6 eV, HSE06 was 1.1 to 2.6 eV narrower than the measured band gap."}}, "run_times": {"this_property": ["HSE06 single point with band energies (18 atoms, 32 k-points, bands at 1 k-point): 16 s on 16 vCPUs (AMD EPYC).", "r²SCAN+SOC single point with band energies (18 atoms, 48 k-points, with a search for the band edges over many further k-points): 12 s on 16 vCPUs (AMD EPYC).", "Together these used 7.5 vCPU-minutes.", "Of these, the runs added for a study of the band edges with spin–orbit coupling (methods run: r²SCAN+SOC) used 3.2 vCPU-minutes.", "A calculation may also rest on runs that weren't added for it."]}}